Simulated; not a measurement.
{"formula": "HgZnTe2", "space_group": "P-4m2", "property": "spin–orbit splittings at the band edges", "method": {"name": "r²SCAN with spin–orbit coupling", "program": "dft", "known_error": "In our tests on 11 semiconductors with no atom heavier than tellurium, r²SCAN's split-off energies were typically 5% under the measured ones (in Carrier and Wei, arXiv:cond-mat/0403409), while its gaps are usually too narrow, and its spin splittings have had only one test against measurement (Sakano et al., arXiv:1205.3005)."}, "notes": ["The bands, and so the gap, were made self-consistent with spin–orbit coupling, with no atom moved.", "The remaining notes are on the crystal's structure and ground state.", "The ground state's two gaps alone don't show whether spin–orbit coupling has inverted the bands.", "Without spin–orbit coupling, a narrow gap in r²SCAN+rVV10 of a compound of Sb, Te, Hg or Tl can be too wide as well as too narrow.", "With spin–orbit coupling a gap in r²SCAN+rVV10 is usually too narrow, unless the bands are inverted, so it needn't be nearer the real one than the gap without."], "caution": "Some of these results are doubtful; see the notes after them.", "values": {"r²SCAN_gap_without_the_coupling_eV": 0.54, "r²SCAN_gap_with_the_coupling_eV": 0.29, "valence_top_at": "Γ", "conduction_bottom_at": "Γ", "valence_split_off_energy_eV": 0.82, "valence_spin_splitting_meV": 0, "valence_spin_splitting_coefficient_α_eV_Å": 0.05, "conduction_spin_splitting_meV": 0, "conduction_spin_splitting_coefficient_α_eV_Å": 0.15}, "structure": {"cell": {"a": 4.439, "c": 6.341}, "sites": [["Hg", "1a", 0, 0, 0], ["Zn", "1c", 0.5, 0.5, 0.5], ["Te", "2g", 0, 0.5, 0.2717]], "relaxed_in": "r²SCAN+rVV10", "starting_structure": "a calculated one from the Materials Project"}, "ground_state": {"method": "r²SCAN+rVV10", "program": "dft", "energy_above_hull_meV_per_atom": 11, "magnetic_order": "none"}, "notes_on_the_results": {"notes": ["In so narrow a gap the coupling may have inverted the bands, which this calculation doesn't check.", "r²SCAN's gap with the coupling, 0.29 eV, is well under HSE06's with spin–orbit coupling, 0.67, which can make the spin splittings many times too large.", "Without the coupling, the valence edge at Γ has three levels within 228 meV. With it, the second pair of levels there lies 124 meV lower than the first, and the third 909 meV lower. That fits one threefold level which the crystal field has split, with a split-off energy of 824 meV, though the levels' orbitals weren't examined.", "Without the coupling, the conduction edge isn't a threefold level that lies clear of the other bands, so it gets no split-off energy.", "Spins at the valence edge: the band's two branches lie within 1 meV of each other. Near Γ they part by 2αk, with a linear coefficient α of 0.05 eV Å across [0 0 1] and next to nothing along it. The two branches carry next to no spin.", "Spins at the conduction edge: the band's two branches lie within 1 meV of each other. Near Γ they part by 2αk, with a linear coefficient α of 0.15 eV Å across [0 0 1] and next to nothing along it. The spins turn the opposite way to k as k goes round the point, in Dresselhaus's pattern. Their component along any one axis makes up at most 50% of their squared length, with each direction of k weighted by its splitting squared. By the same measure, Rashba's pattern makes up 0%.", "The remaining notes are on the crystal's structure and ground state.", "Another structure of this formula, one built by analogy in space group I-42d, lies 8 meV per atom below the crystal."]}, "run_times": {"this_property": ["r²SCAN single point, 2 runs (4 atoms): 7 s (72 k-points) and 8 s (294 k-points) on 4 vCPUs (AMD EPYC).", "r²SCAN single point with band energies, 2 runs (4 atoms, 245 k-points): 7 s (bands at 3 k-points) and 15 s (bands at 100 k-points) on 4 vCPUs (AMD EPYC).", "r²SCAN+SOC single point with band energies (4 atoms, 108 k-points, with a search for the band edges over many further k-points): 12 s on 16 vCPUs (AMD EPYC).", "Together these used 5.7 vCPU-minutes."]}}